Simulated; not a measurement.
{"formula": "Fr2ZrAg2Po4", "space_group": "C222", "property": "electric field gradients and quadrupole couplings", "method": {"name": "r²SCAN+rVV10", "program": "dft", "known_error": "In our tests on 74 crystals, 83 quadrupole couplings of various elements lay typically 10% from the measured ones, and within 25% four times in five, though small ones can be far off."}, "notes": ["The gradients are for atoms at rest. Vzz is the tensor's principal value of largest size. A coupling is the size of eQVzz/h, for the isotope's tabulated quadrupole moment Q (Stone, IAEA, INDC(NDS)-0833, 2021). A site's number counts its element's sites in the structure's order.", "Spin–orbit coupling is left out, which can move the gradients at and beside Po. In our tests it moved some heavy elements' by next to nothing, and Bi's in Bi₂Se₃ by over half.", "We haven't compared a gradient at Fr and Po with measurement, so the known error doesn't cover it.", "The remaining notes are on the crystal's structure and ground state.", "Nearly all the compounds of Fr and Po from which the hull is built are copies of like elements' compounds, so a missing competing phase is likelier than usual.", "Without spin–orbit coupling, the gap in r²SCAN+rVV10 of a compound of Pb, Bi or Po can be far wider than the real one, as it is in PbTe and Bi₂Te₃.", "With spin–orbit coupling a gap in r²SCAN+rVV10 is usually too narrow, so it needn't be nearer the real one than the gap without."], "caution": "Some of these results are doubtful; see the notes after them.", "values": {"sites": {"Fr": {"Vzz_1e21_V_per_m2": -8.78, "asymmetry": 0.24}, "Zr": {"Vzz_1e21_V_per_m2": -0.34, "asymmetry": 0.45, "Vzz_axis": "along b", "isotope": "91Zr", "quadrupole_coupling_size_MHz": 1.45, "highest_NQR_line_MHz": 0.418}, "Ag1": {"Vzz_1e21_V_per_m2": -2.79, "asymmetry": 0.69}, "Ag2": {"Vzz_1e21_V_per_m2": -2.77, "asymmetry": 0.71}, "Po": {"Vzz_1e21_V_per_m2": 31.6, "asymmetry": 0.89}}}, "structure": {"cell": {"a": 6.706, "b": 15.67, "c": 6.703}, "sites": [["Fr", "4k", 0.25, 0.25, 0.741], ["Zr", "2a", 0, 0, 0], ["Ag", "2b", 0, 0.5, 0], ["Ag", "2d", 0, 0, 0.5], ["Po", "8l", 0.2448, 0.1059, 0.2435]], "relaxed_in": "r²SCAN+rVV10", "starting_structure": "a guess, made by putting other elements into another crystal's structure, with its cell estimated from like compounds, by learned potentials and a fit to DFT's volumes"}, "ground_state": {"method": "r²SCAN+rVV10", "program": "dft", "energy_above_hull_meV_per_atom": 0, "magnetic_order": "none"}, "notes_on_the_results": {"notes": ["Where the asymmetry is near 1, Vzz's sign and axis say little."]}, "run_times": {"this_property": ["r²SCAN+rVV10 single point with electric field gradients (9 atoms, 120 k-points): 56 s on 4 vCPUs (Intel Xeon)."]}}